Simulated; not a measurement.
{"formula": "Nb5VRh2", "space_group": "P-4m2", "property": "Bader charges", "method": {"name": "r²SCAN, with Bader's analysis of the density", "program": "our DFT code", "known_error": "In our tests on over 100 crystals, our DFT code's and VASP's mean charges of an element differed by 0.01 e in the median, and by about 0.3 e at most, in perchlorates, where our DFT code's match a calculation with all the electrons."}, "notes": ["Sites are numbered by element in the order of the structure's list, and are given only where an element's atoms differ by 0.05 e or more.", "A Bader charge is not an oxidation state: in a salt it's usually smaller, and in an alloy it also counts how the atoms share the space.", "Our own script averages the atoms' charges, and gives any maximum of the density on a bond between two like atoms of a non-metal or metalloid to those atoms.", "Electrons between the atoms, as in an electride, count as an atom's unless the density has a maximum there.", "The remaining notes are on the crystal's structure and ground state.", "r²SCAN can give a metal moments that are too large, or that the real one lacks, and can choose the wrong order."], "caution": "The crystal's structure or ground state is in some doubt; see the notes after the results.", "structure": {"cell": {"a": 5.104, "c": 5.064}, "sites": [["Nb", "1a", 0, 0, 0], ["Nb", "4k", 0.249, 0.5, 0.2554], ["V", "1d", 0, 0, 0.5], ["Rh", "2g", 0, 0.5, 0.7533]], "relaxed_in": "r²SCAN", "starting_structure": "a calculated one from the Open Quantum Materials Database"}, "values": {"mean_charges_e": {"Nb": 0.6, "V": 0.65, "Rh": -1.83}, "charges_of_unlike_sites_e": {"Nb1": 0.56, "Nb2": 0.61}, "mean_basin_volumes_Å3": {"Nb": 15.4, "V": 12.2, "Rh": 21.3}}, "ground_state": {"method": "r²SCAN", "program": "our DFT code", "energy_above_hull_meV_per_atom": 29, "magnetic_order": "ferromagnetic", "kind_of_order_is_decided_in_this_method": false}, "notes_on_the_results": {"notes": ["The remaining notes are on the crystal's structure and ground state.", "The magnetic order is undecided, since the lowest states are too close to rank with confidence."]}, "run_times": {"this_property": ["Our DFT code, r²SCAN single point with Bader charges (8 atoms, 768 k-points, spin-polarised): 2.6 min on 4 vCPUs (AMD EPYC)."]}}